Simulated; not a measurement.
{"formula": "Ba3SrO4", "space_group": "Cmmm", "property": "point defect", "of": {"defect": "La on Sr's site"}, "method": {"name": "HSE06 supercell at one k-point, with the atoms held where r²SCAN left them after a search in PBEsol, and corrected for its size", "program": "VASP 6.6.1, with our DFT code for the band gap and the permittivities, and pydefect 0.10.1 for the correction"}, "notes": ["Charges from +2 to −1 were calculated, in a supercell of 48 atoms whose images lie 10.2 Å apart. There, at one mean-value k-point, away from Γ, VASP relaxed twelve defect structures with PBEsol, and then, with r²SCAN, the best at each charge that the defect held. A relaxation stops, often at its first step in the second functional, once it is predicted to gain under 4 meV more in the first or 8 meV in the second, and that gain is counted. One that runs out of steps may have up to 50 meV left. The size correction (after Kumagai and Oba) uses a static permittivity of 49 to 64 by axis.", "Only the nearest neighbours are listed, so longer bonds may be left out.", "The remaining notes are on the crystal's structure and ground state.", "The gap in r²SCAN is typically 20 to 30% too narrow, by our tests."], "caution": "Some of these results are doubtful; see the notes after them.", "structure": {"cell": {"a": 7.719, "b": 10.903, "c": 3.853}, "sites": [["Ba", "2a", 0, 0, 0], ["Ba", "4f", 0.25, 0.25, 0.5], ["Sr", "2b", 0.5, 0, 0], ["O", "4h", 0.2595, 0, 0.5], ["O", "4i", 0, 0.2559, 0]], "relaxed_in": "r²SCAN", "starting_structure": "a calculated one from the Alexandria database"}, "values": {"host_band_gap_eV": 3.4, "stable_charges": [1, 0], "further_charges_may_be_stable": true, "transition_levels": [{"charges": "+1/0", "above_valence_band_eV": 3.4, "below_conduction_band_eV": 0.0, "kind": "shallow donor"}]}, "ground_state": {"method": "r²SCAN", "program": "our DFT code", "energy_above_hull_meV_per_atom": 24, "magnetic_order": "none"}, "notes_on_the_results": {"notes": ["VASP then ran HSE06 on three of the defect's structures and on the perfect cell, with the atoms held. Those are the states that were stable in r²SCAN or might become so, with any other spin that lay lowest in PBEsol but that neither of the two could hold, and the hybrid hasn't tested any other charge. The valence-band top is the perfect cell's highest level, moved by r²SCAN's step from its k-point to the true top, and the gap of 3.4 eV is HSE06's by our DFT code.", "As the Fermi level rises through the gap, the defect's charge goes from +1 to 0. (+1/0) is shallow: no deeper state of its electron was found, and a hydrogen-like model with a calculated band mass of 0.5 free-electron masses binds it by under 0.01 eV. No negative state was found to be stable in the gap.", "Counting from the valence-band top, the study from r²SCAN's energies, in the same gap, has (+1/0) shallow, under 0.01 eV from the conduction-band bottom by a hydrogen-like model.", "At a charge of +1, it has 6 O at 2.48 to 2.55 Å, where Sr had 6 O at 2.67 Å.", "In HSE06 some of the charge is in a band at a charge of 0, so that state is left out.", "Where La has a partly filled d or f shell, its levels are less sure, since its structures and spins come from semilocal functionals, and a hybrid too can misplace such a shell. At a charge of −1 the extra electrons spread widely from each of the search's usual starting structures that settled in PBEsol, whose conduction band lies too low. So four distorted starting structures were relaxed again at a k-point where that band lies 0.61 eV higher. None gave a settled structure with those electrons localised in the gap. A DX centre isn't ruled out.", "These further numbers aren't settled. A state at a charge of 0 isn't counted, since some of the charge is in a band. If it is counted, then by HSE06's own states, at +2, +1 and 0, (+1/0) lies 0.11 eV inside the conduction band. The energy of so spread an electron depends on the cell. At its one k-point, the perfect crystal's lowest empty level lies 0.34 eV above the conduction-band bottom, and the electron gains up to 0.13 eV by exchange with itself.", "A shallow level's depth isn't the hybrid's own, since the model takes its mass and permittivity from the study in r²SCAN. HSE06 often makes so wide a gap too narrow, by a few tenths of an eV or, in the widest, by over 2 eV, so levels may lie further from one edge or both than is given, and one just inside the true gap may be missed."], "on_the_method": {"known_error": "Twenty donors' levels were 0.13 eV from measured ones on average, but the eight deeper than 0.1 eV were 0.3 off and the worst 1.2."}}, "run_times": {"this_property": ["Our DFT code, r²SCAN single point (8 atoms, 54 k-points): 5 s on 4 vCPUs (AMD EPYC).", "Our DFT code, HSE06 single point with band energies (8 atoms, 54 k-points, bands at 1 k-point): 27 s on 16 vCPUs (AMD EPYC).", "Our DFT code, r²SCAN single point with band energies (8 atoms, 128 k-points, bands at 4 k-points): 7 s on 4 vCPUs (AMD EPYC).", "Our DFT code, r²SCAN DFPT Γ-point phonons, permittivity and Born charges with their ground state (8 atoms, 96 k-points, further k-points of its own for the field's response): 20 s on 16 vCPUs (AMD EPYC).", "pydefect, finite-size charge corrections, 14 runs: 2 to 3 s each on 4 vCPUs (AMD EPYC), summing to 29 s.", "Its runs, timed or not, include those on the perfect crystal, and the semilocal search for the defect's structures."]}}